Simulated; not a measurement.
{"material": "amorphous Si₈₃Zr₁₇ oxynitride with 70% N", "family": "silicate glasses and oxynitrides", "design": {"base": "Si", "second": "Zr", "second_percent": 17, "third": null, "third_percent": 0, "fourth": null, "fourth_percent": 0, "nitrogen": 70}, "nominal_atomic_percent": {"N": 41.79, "O": 17.91, "Si": 33.45, "Zr": 6.85}, "method": "One cell of this glass, which learned potentials quenched from the melt and DFT then relaxed. One cell's values scatter about the glass's. Springs kept the hot anions from pairing. So fast a quench leaves more disorder than a real glass has, and the composition may really crystallise or unmix. VASP then calculated the cells in r²SCAN+rVV10 at one k-point, without spin. A cell counts as relaxed if no force is over 0.15 eV/Å. A learned potential proposes how the ions follow a strain or a field, and directions in which it slides are pinned. That can leave one cell's modulus a fifth too high. The moduli are Voigt's averages, an upper bound. Neighbours are counted within 1.32 times the cation's usual distance to its three nearest anions, and their means are over the cations. The mean bond length averages each kind of bond's median. The formation energy is from the elements' crystals and molecules, whose runs had their own cutoff and k-meshes, with no correction. The electrons' responses are plain r²SCAN's. The spectrum is of independent electrons on a finer mesh, with the empty bands raised by HSE06's shift. Tauc's line is fitted where α is 30,000 to 200,000 per cm, and no gap is given where it ends well below the cells' lowest transitions. The index is at 633 nm, from ε∞ in a finite field, with that spectrum's dispersion.", "check_against_measurements": {"summary": "Against measurements on dense films and bulk glasses of oxides and oxynitrides, this method's mean error, and its root-mean-square error in a change, were: density 1% low and 5% (45 cases); Young's modulus 18% low and 21% (29 cases); index 1% high and 3% (34 cases); dielectric constant κ 3% low and 37% (76 cases); Tauc gap 13% low and 23% (31 cases, and 1 with no value). Over amorphous materials of all sorts, they were 1% high and 2% for 50 bond lengths, and 1% high and 13% for 53 coordination numbers. No formation energy or thermal conductivity was compared.", "properties": {"density": {"bar": "met", "least_change_taken_as_resolved": "12%"}, "Young's modulus": {"bar": "missed, with an error in a change of 21% (23% among films), against a bar of 11% and 64% for predicting no change", "least_change_taken_as_resolved": "26%"}, "refractive index": {"bar": "missed, with an error in a change of 4.1% among films, against a bar of 3.5% and 19% for predicting no change", "least_change_taken_as_resolved": "7%"}, "dielectric constant κ": {"bar": "missed, with an error in a change of 37% (45% among films), against a bar of 15% and 90% for predicting no change", "least_change_taken_as_resolved": "45%"}, "Tauc gap": {"bar": "missed, with an error in a change of 23%, against a bar of 9% and 39% for predicting no change", "least_change_taken_as_resolved": "26%"}, "mean bond length": {"bar": "missed, with an error in a change of 2.7% among films, against a bar of 2% and 22% for predicting no change", "least_change_taken_as_resolved": "4%"}, "mean coordination number": {"bar": "missed, with an error in a change of 13% (15% among films), against a bar of 10% and 69% for predicting no change", "least_change_taken_as_resolved": "17%"}}}, "atoms_in_the_cell": {"N": 42, "O": 17, "Si": 33, "Zr": 7}, "density_g_per_cm3": 3.509, "youngs_modulus_gpa": 192.0, "mean_coordination": 4.3, "mean_bond_length_angstrom": 1.832, "formation_energy_ev_per_atom": -1.667, "bulk_modulus_gpa": 144.31, "shear_modulus_gpa": 75.102, "failures": [], "structure_from_the_learned_potential": {"cubic_cell_side_angstrom": 10.473, "positions_angstrom": {"N": [[9.867, 5.871, 2.348], [8.824, 3.525, 1.617], [4.07, 0.518, 2.644], [0.143, 7.835, 9.826], [5.06, 1.515, 9.729], [0.102, 8.511, 6.071], [8.131, 8.018, 8.353], [2.423, 7.837, 1.755], [7.028, 5.142, 1.271], [6.231, 6.198, 9.226], [5.856, 3.45, 5.818], [5.501, 5.723, 4.162], [9.846, 5.898, 7.661], [7.582, 7.818, 4.584], [1.922, 4.96, 0.587], [3.627, 3.033, 1.53], [1.024, 10.308, 0.602], [1.066, 3.905, 6.26], [1.035, 9.549, 3.814], [8.676, 9.705, 10.447], [8.88, 1.216, 3.093], [0.016, 2.815, 8.19], [0.158, 1.09, 6.132], [0.974, 2.443, 1.888], [7.064, 5.852, 6.587], [9.988, 3.412, 4.063], [4.171, 2.794, 4.248], [2.151, 9.811, 6.566], [7.866, 1.02, 8.463], [10.316, 10.36, 8.505], [4.534, 6.39, 1.117], [3.3, 5.385, 5.344], [6.226, 2.393, 2.308], [6.785, 10.108, 2.104], [3.256, 6.99, 9.472], [6.52, 0.99, 4.557], [0.318, 6.0, 4.963], [4.237, 4.161, 9.747], [8.617, 3.509, 6.536], [2.133, 4.839, 3.246], [4.391, 9.331, 0.604], [5.595, 8.115, 6.849]], "O": [[6.976, 7.759, 0.911], [4.546, 5.275, 7.436], [2.321, 1.971, 10.019], [1.727, 6.828, 7.151], [2.966, 7.89, 4.965], [4.67, 0.736, 6.276], [3.701, 10.083, 8.532], [9.929, 1.739, 10.348], [2.6, 1.841, 7.329], [8.351, 10.139, 5.484], [7.257, 2.822, 10.349], [8.119, 5.212, 4.248], [9.199, 5.793, 10.254], [9.158, 8.622, 2.256], [4.96, 8.545, 3.337], [6.418, 3.559, 8.231], [6.213, 9.628, 9.203]], "Si": [[6.623, 2.062, 9.141], [1.722, 8.902, 5.186], [5.301, 1.928, 5.258], [3.32, 0.397, 7.159], [6.727, 7.128, 7.739], [9.838, 2.595, 2.596], [1.707, 4.85, 4.936], [9.41, 6.913, 9.018], [3.374, 5.515, 10.374], [7.913, 9.03, 1.336], [0.278, 6.807, 6.478], [2.104, 3.815, 1.914], [10.045, 4.196, 7.219], [5.113, 9.722, 2.199], [8.765, 5.184, 1.263], [9.704, 5.111, 3.913], [0.442, 10.055, 6.938], [5.365, 4.819, 8.708], [0.978, 1.551, 0.42], [7.014, 6.237, 4.83], [7.816, 9.686, 8.982], [7.148, 3.429, 1.361], [1.112, 2.344, 6.909], [4.499, 2.181, 2.687], [4.817, 10.265, 9.678], [7.174, 1.091, 2.961], [9.573, 1.494, 8.782], [7.114, 4.154, 6.688], [4.672, 4.387, 4.924], [6.19, 6.392, 0.521], [3.633, 7.788, 0.465], [10.375, 9.495, 10.054], [3.803, 2.616, 10.342]], "Zr": [[0.803, 6.664, 1.05], [6.336, 9.245, 5.225], [8.905, 1.835, 5.213], [2.2, 9.882, 2.222], [9.372, 9.008, 4.22], [3.729, 6.602, 3.436], [3.644, 6.974, 7.019]]}}, "structure_relaxed_by_dft": {"cubic_cell_side_angstrom": 10.47, "positions_angstrom": {"N": [[9.865, 5.842, 2.339], [8.813, 3.509, 1.634], [4.08, 0.518, 2.658], [0.145, 7.832, 9.819], [5.051, 1.515, 9.72], [0.092, 8.522, 6.052], [8.127, 8.017, 8.349], [2.414, 7.831, 1.731], [7.021, 5.126, 1.257], [6.234, 6.191, 9.224], [5.866, 3.453, 5.818], [5.508, 5.736, 4.171], [9.836, 5.902, 7.657], [7.58, 7.85, 4.606], [1.917, 4.968, 0.586], [3.63, 3.039, 1.525], [1.024, 10.299, 0.608], [1.072, 3.911, 6.264], [1.03, 9.512, 3.793], [8.672, 9.695, 10.439], [8.897, 1.174, 3.108], [0.023, 2.816, 8.195], [0.164, 1.102, 6.127], [0.97, 2.443, 1.894], [7.07, 5.855, 6.585], [9.969, 3.405, 4.071], [4.175, 2.807, 4.25], [2.149, 9.817, 6.537], [7.861, 1.01, 8.469], [10.329, 10.365, 8.499], [4.53, 6.389, 1.107], [3.302, 5.404, 5.338], [6.226, 2.376, 2.314], [6.793, 10.093, 2.107], [3.269, 6.984, 9.449], [6.534, 0.998, 4.567], [0.317, 6.0, 4.954], [4.227, 4.16, 9.728], [8.62, 3.505, 6.547], [2.126, 4.821, 3.253], [4.373, 9.343, 0.605], [5.581, 8.11, 6.859]], "O": [[6.968, 7.754, 0.909], [4.55, 5.269, 7.413], [2.316, 1.97, 10.022], [1.709, 6.834, 7.132], [2.975, 7.889, 4.958], [4.674, 0.735, 6.27], [3.694, 10.076, 8.519], [9.923, 1.732, 10.353], [2.604, 1.838, 7.328], [8.343, 10.149, 5.532], [7.256, 2.804, 10.349], [8.123, 5.236, 4.248], [9.202, 5.786, 10.249], [9.164, 8.592, 2.251], [4.952, 8.529, 3.321], [6.423, 3.564, 8.232], [6.201, 9.619, 9.202]], "Si": [[6.62, 2.058, 9.135], [1.72, 8.884, 5.178], [5.308, 1.937, 5.253], [3.317, 0.392, 7.145], [6.723, 7.123, 7.737], [9.831, 2.577, 2.608], [1.713, 4.858, 4.94], [9.407, 6.915, 9.013], [3.37, 5.512, 10.368], [7.915, 9.019, 1.33], [0.257, 6.815, 6.464], [2.1, 3.819, 1.908], [10.049, 4.199, 7.23], [5.118, 9.717, 2.2], [8.76, 5.163, 1.252], [9.702, 5.103, 3.91], [0.44, 10.062, 6.926], [5.359, 4.82, 8.695], [0.976, 1.545, 0.43], [7.018, 6.258, 4.835], [7.805, 9.673, 8.979], [7.142, 3.416, 1.363], [1.117, 2.355, 6.914], [4.494, 2.183, 2.687], [4.806, 10.262, 9.67], [7.182, 1.077, 2.966], [9.572, 1.491, 8.783], [7.122, 4.161, 6.685], [4.677, 4.4, 4.939], [6.187, 6.385, 0.511], [3.627, 7.788, 0.453], [10.372, 9.495, 10.046], [3.798, 2.619, 10.331]], "Zr": [[0.782, 6.665, 1.052], [6.343, 9.269, 5.274], [8.901, 1.836, 5.231], [2.213, 9.873, 2.216], [9.36, 9.06, 4.2], [3.746, 6.61, 3.438], [3.634, 6.979, 7.044]]}}, "run_times": ["melt and quench on the learned potential PET-MAD-S 1.6 (with VASP's single points, to correct its pressure), 6 runs (97 to 102 atoms): 4,944 to 6,184 s each on 4 vCPUs (AMD EPYC, Intel Xeon).", "r²SCAN+rVV10 relaxation in VASP, 6 runs (97 to 102 atoms): 175 to 527 s each on 16 vCPUs (AMD EPYC, Intel Xeon).", "r²SCAN response to a field in VASP, 4 runs (99 to 102 atoms): 583 to 1,574 s each on 16 vCPUs (AMD EPYC, Intel Xeon).", "r²SCAN+rVV10 force constants in VASP, 4 runs (99 to 102 atoms): 322 to 753 s each on 16 vCPUs (AMD EPYC, Intel Xeon).", "r²SCAN+rVV10 elastic constants in VASP, 6 runs (97 to 102 atoms): 554 to 881 s each on 16 vCPUs (AMD EPYC, Intel Xeon).", "HSE06 levels in VASP, 4 runs (99 to 102 atoms): 94 to 235 s each on 16 vCPUs (AMD EPYC, Intel Xeon).", "r²SCAN optical spectrum in VASP, 4 runs (99 to 102 atoms): 402 to 734 s each on 16 vCPUs (Intel Xeon)."]}